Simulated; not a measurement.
{"formula": "Ba4OBr6", "space_group": "P6_3mc", "property": "piezoelectric response", "method": {"name": "r²SCAN+rVV10, from the Berry phases and stresses of strained cells, the Born charges and the vibrations at Γ, at 0 K, with the response to a field in r²SCAN", "program": "dft", "known_error": "In our tests of r²SCAN on three crystals like wurtzite, d₃₃ was 2 to 20% from the measured one, and a soft crystal's coefficients, or those whose electrons' and atoms' parts largely cancel, can be much further off."}, "notes": ["The coefficients are the independent ones of one domain, in Voigt's notation, with x along a and y in the plane of a and b. e is for a held strain, and d for a free crystal. Both change sign in the inverted crystal.", "The remaining notes are on the crystal's structure and ground state.", "The gap of a halide in r²SCAN+rVV10 is typically 25 to 35% too narrow, by our tests."], "values": {"largest_longitudinal_e_C_per_m2": 0.26, "largest_longitudinal_d_pC_per_N": 11.2, "largest_shear_d_pC_per_N": 12.1, "size_of_hydrostatic_d_pC_per_N": 3.0, "largest_longitudinal_g_mV_m_per_N": 147, "largest_thickness_coupling_k2_percent": 2.3, "largest_shear_thickness_coupling_k2_percent": 2.3, "largest_clamped_film_e31f_C_per_m2": 0.22, "largest_harvesting_figure_GPa": 0.63, "e_C_per_m2": {"e15": 0.02, "e31": 0.07, "e33": -0.26}, "d_pC_per_N": {"d15": 1.7, "d31": 4.1, "d33": -11.2}, "elastic_constants_GPa": {"C11": 52.8, "C12": 25.3, "C13": 22.3, "C33": 39.6, "C44": 11.9}}, "structure": {"cell": {"a": 10.326, "c": 7.861}, "sites": [["Ba", "2b", "1/3", "2/3", 0], ["Ba", "6c", 0.1989, 0.8011, 0.4179], ["O", "2b", "1/3", "2/3", 0.3189], ["Br", "6c", 0.1413, 0.8587, 0.0228], ["Br", "6c", 0.4703, 0.5297, 0.7106]], "relaxed_in": "r²SCAN+rVV10", "starting_structure": "a calculated one from the Materials Project"}, "ground_state": {"method": "r²SCAN+rVV10", "program": "dft", "energy_above_hull_meV_per_atom": 0, "magnetic_order": "none"}, "notes_on_the_results": {"notes": ["The longitudinal e is largest in size along c, at −0.26 C/m². Of that, +0.01 comes from the electrons with the atoms held, and −0.27 from the atoms' shifts, to which the vibration at 115 cm⁻¹ (58% Ba and 41% Br, by kinetic energy) gives −0.20.", "A plate's most nearly longitudinal thickness vibration has a coupling k² of up to 2.3%, with the plate's normal along c. Along it, the static permittivity with the cell held is 8.2, and the stiffness against stretching is 40 GPa. A shear thickness vibration's k² is up to 2.3%, with the normal along any direction 33° from c. Its motion is along (x, y, z) = (0.79, 0.00, −0.62) if the normal lies between x and z, with an e of 0.14 C/m² in size and a stiffness at zero field of 11.6 GPa. The static permittivity along that normal is 8.0.", "In a film that its substrate holds in the plane, the transverse coefficient e₃₁,f, which is the charge on its faces for a stretch in the plane, is up to 0.22 C/m² in size, with the film's normal along c. With that normal, e₃₁,f is +0.22 C/m² for any stretch in the plane. Of the +0.22, −0.01 comes from the electrons with the atoms held, and +0.23 from the atoms' shifts, to which the vibration at 72 cm⁻¹ (90% Br, by kinetic energy) gives +0.17. The harvesting figure e₃₁,f²/ε is up to 0.63 GPa, with the normal along c, where the film's relative permittivity is 8.4.", "In size, the largest longitudinal d is 11.2 pC/N, along c. The largest voltage coefficient g of a plate with electrodes on its faces, which is d over the free crystal's permittivity, both along its normal, is 147 mV m/N, along c. The largest shear coefficient of any cut is 12.1 pC/N in size, with the field along any direction 34° from c, and the shear in a plane that contains the field. The hydrostatic coefficient, which is the polarisation that an equal pressure on all sides gives, is 3.0 pC/N in size. For a field along the polar axis, in whichever sense gives the larger result, the least of the three principal strain coefficients is −4.1 pC/N."]}, "run_times": {"this_property": ["r²SCAN+rVV10 finite-difference Γ-point phonons with their ground state (22 atoms, 3×3×3 k-mesh): 1.7 min on 16 vCPUs (AMD EPYC).", "r²SCAN DFPT permittivity and Born charges with their ground state (22 atoms, 3×3×3 k-mesh, further k-points of its own for the field's response): 23 s on 16 vCPUs (AMD EPYC).", "r²SCAN+rVV10 single point with Berry-phase polarisation, 3 runs (22 atoms, 36 k-points): 36 to 37 s each on 4 vCPUs (AMD EPYC), summing to 1.8 min.", "r²SCAN+rVV10 single point with Berry-phase polarisation, 2 runs (22 atoms, 36 k-points): 14 to 17 s each on 16 vCPUs (AMD EPYC).", "Together these used 49 vCPU-minutes."]}}